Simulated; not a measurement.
{"formula": "Sr4NiAu", "space_group": "C2/c", "property": "Mössbauer parameters", "of": {"nucleus": "197Au"}, "method": {"name": "r²SCAN", "program": "dft", "known_error": "Those of linear gold(I) were 11 to 38% too small, and those of square-planar gold(III) up to 1.9 mm/s off, most of all where the measured one is near zero."}, "notes": ["Spin–orbit coupling is left out, which can move the gradients at and beside Au. In our tests it moved some heavy elements' by next to nothing, and Bi's in Bi₂Se₃ by over half.", "The line was fitted to shifts from −1.47 to +2.45 mm/s, so one outside that range may be further off."], "values": {"sites": {"Au": {"isomer_shift_mm_per_s": null, "quadrupole_splitting_mm_per_s": 0.89, "Vzz_1e21_V_per_m2": 8.34, "asymmetry": 0.12, "Vzz_axis": "at 28° to its shortest bond (to Sr)"}}}, "structure": {"cell": {"a": 10.049, "b": 14.624, "c": 7.267, "beta": 127.62}, "sites": [["Sr", "8f", 0.1428, 0.1784, 0.1078], ["Sr", "8f", 0.1891, 0.438, 0.2397], ["Ni", "4e", 0, 0.6316, 0.25], ["Au", "4e", 0, 0.0045, 0.25]], "relaxed_in": "r²SCAN", "starting_structure": "a calculated one from the Alexandria database"}, "ground_state": {"method": "r²SCAN", "program": "dft", "energy_above_hull_meV_per_atom": 113, "magnetic_order": "none"}, "notes_on_the_results": {"notes": ["The parameters are for atoms at rest. Velocities are for the γ ray of 77.3 keV. The splitting has the sign of eQVzz, for the ground level's tabulated quadrupole moment Q of +547 mb (Stone, IAEA, INDC(NDS)-0833, 2021).", "At Au the isomer shift comes out as +7.39 mm/s.", "At Au, a coarser mesh of k-points changes the quadrupole splitting by 0.12 mm/s.", "By Löwdin's projections in the DFT code, Au's d orbitals hold 9.70 electrons, and dxy + dx²−y² − (dxz + dyz)/2 − dz² is +0.01, with z along the axis of Vzz. These counts move charge from anions to cations, so they compare only between sites with like neighbours, and to about 0.03 electron. A positive imbalance makes Vzz more positive, but uneven p orbitals, which aren't counted, often outweigh it.", "The isomer shift is against a source in Pt, from the density at the nucleus by a straight line that is fitted to the measured shifts of 12 sites. It misses those by nearly a fifth of their range, so the shift isn't given as a value."]}, "run_times": {"this_property": ["r²SCAN single point with electric field gradients (12 atoms, 490 k-points): 1.9 min on 16 vCPUs (Intel Xeon).", "r²SCAN single point with electric field gradients on a coarser k-mesh as a check (12 atoms, 224 k-points): 56 s on 4 vCPUs (Intel Xeon).", "r²SCAN single point (12 atoms, 224 k-points): 43 s on 16 vCPUs (Intel Xeon).", "Together these used 45 vCPU-minutes."]}}